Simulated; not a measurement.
{"formula": "CsRbCu2F8", "space_group": "I-4", "property": "electric field gradients and quadrupole couplings", "method": {"name": "r²SCAN", "program": "dft", "known_error": "In our tests on 74 crystals, 83 quadrupole couplings of various elements lay typically 10% from the measured ones, and within 25% four times in five, though small ones can be far off."}, "notes": ["The gradients are for atoms at rest. Vzz is the tensor's principal value of largest size. A coupling is the size of eQVzz/h, for the isotope's tabulated quadrupole moment Q (Stone, IAEA, INDC(NDS)-0833, 2021). A site's number counts its element's sites in the structure's order.", "The remaining notes are on the crystal's structure and ground state.", "In our tests on oxides and fluorides of Cu or Ag that is beyond divalent, the gap in r²SCAN was typically 45 to 65% narrower than HSE06's, which may itself be too wide."], "values": {"sites": {"Cs": {"Vzz_1e21_V_per_m2": -1.49, "asymmetry": 0.0, "isotope": "133Cs", "quadrupole_coupling_size_MHz": 0.124, "highest_NQR_line_MHz": 0.027}, "Rb": {"Vzz_1e21_V_per_m2": -0.7, "asymmetry": 0.0, "isotope": "87Rb", "quadrupole_coupling_size_MHz": 2.27, "highest_NQR_line_MHz": 1.13}, "Cu1": {"Vzz_1e21_V_per_m2": -21.4, "asymmetry": 0.0, "Vzz_axis": "along c", "isotope": "63Cu", "quadrupole_coupling_size_MHz": 114, "highest_NQR_line_MHz": 56.8}, "Cu2": {"Vzz_1e21_V_per_m2": -21.9, "asymmetry": 0.0, "Vzz_axis": "along c", "isotope": "63Cu", "quadrupole_coupling_size_MHz": 116, "highest_NQR_line_MHz": 58.2}, "F1": {"Vzz_1e21_V_per_m2": 20.4, "asymmetry": 0.13}, "F2": {"Vzz_1e21_V_per_m2": 20.9, "asymmetry": 0.11}}}, "structure": {"cell": {"a": 6.037, "c": 10.808}, "sites": [["Cs", "2a", 0, 0, 0], ["Rb", "2c", 0, 0.5, 0.25], ["Cu", "2b", 0, 0, 0.5], ["Cu", "2d", 0, 0.5, 0.75], ["F", "8g", 0.0038, 0.2897, 0.4929], ["F", "8g", 0.0791, 0.7792, 0.7526]], "relaxed_in": "r²SCAN", "starting_structure": "a calculated one from the Alexandria database"}, "ground_state": {"method": "r²SCAN", "program": "dft", "energy_above_hull_meV_per_atom": 57, "magnetic_order": "none"}, "notes_on_the_results": {"notes": ["By Löwdin's projections, Cu1's d orbitals hold 8.96 electrons, and dxy + dx²−y² − (dxz + dyz)/2 − dz² is −0.89, with z along the axis of Vzz; Cu2's d orbitals hold 8.96 electrons, and dxy + dx²−y² − (dxz + dyz)/2 − dz² is −0.89, with z along the axis of Vzz. These counts move charge from anions to cations, so they compare only between sites with like neighbours, and to about 0.03 electron. A positive imbalance makes Vzz more positive, but uneven p orbitals, which aren't counted, often outweigh it."]}, "run_times": {"this_property": ["r²SCAN single point with electric field gradients (12 atoms, 200 k-points): 26 s on 4 vCPUs (Intel Xeon).", "r²SCAN single point (12 atoms, 200 k-points): 31 s on 4 vCPUs (Intel Xeon).", "Together these used 3.8 vCPU-minutes."]}}